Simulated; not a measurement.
{"material": "amorphous SiO₂/largely crystalline HfO₂ with an oxide layer of 75% Sc and 25% Be", "family": "dipole layers between amorphous silica and largely crystalline hafnia", "design": {"dopant": "Be", "codopant": "Sc", "share": 75}, "added_cations_1e14_per_cm2": {"Be": 1.81, "Sc": 5.44}, "method": "Learned potentials made this structure. NEP89 quenched the two films, and PET-MAD relaxed them, and then, with every mass set to 25 u, melted the middle of the stack at 5000 K, held it at 3200 K for 4.5 ps, cooled it to 1400 K in 9 ps and then to 100 K, and relaxed it. r²SCAN at 500 eV (PAW, Γ point, dipole correction) then relaxed it for up to 12 steps, towards 0.12 eV/Å. Atoms tagged 0 stayed where the potentials put them, and those tagged 2 moved as one body. The undoped stacks' and crystalline oxides' values were calculated beforehand in the DFT code, with the same PAW files. A threshold shift is the vacuum step of a blank, which is the same stack with a layer of HfO₂, less this stack's.", "check_against_measurements": "This method missed its check: for six elements, differences between mean shifts were 0.32 V off, where 0.25 was allowed and predicting no change gives 0.44. That supports a large change's direction, and not its size. The other quantities are unchecked. No measured shift was compared for Be. Measured with Sc alone, in other stacks: −0.05 V for a whole film of its oxide, with fixed charge taken out (Adachi et al., ECS Transactions 11(4), 157, 2007).", "limits": "There is no silicon channel, gate metal or fixed charge, and the layer was put at the interface by hand. The potentials have no explicit long-range electrostatics. PET-MAD's energies favour large dipoles more than r²SCAN's do, so it probably exaggerates differences between layers. The slab's free faces can set its gap. The melt's height is fixed by an assumed volume for each oxide, which the added thickness mostly repeats.", "note": "This is one small glass. Its step scatters from glass to glass by 0.6 to 1.2 V, depending on the layer, so only the mean of many is a prediction. A state's shares are as the DFT code divides it among the atoms, and another division would give other shares.", "zero_of_the_shifts": "The blank only adds HfO₂ to HfO₂, which should shift nothing, yet its vacuum step lies 0.26 ± 0.05 V from that of the stack with no layer, for an unknown cause. So the zero of these shifts is unsure by about that much, and those from the blank were mostly more negative than the measured ones. This layer's mean shift is negative from the blank and positive from the stack with no layer, so the calculation doesn't show which way it moves a threshold.", "threshold_shift_of_all_cells_V": {"mean": -0.103, "standard_error": 0.061, "cells": 128, "mean_from_the_stack_with_no_layer": 0.162}, "r2SCAN": {"vacuum_step_hafnia_less_silica_eV": -2.076, "slab_gap_eV": 3.949, "highest_filled_state_shares": {"Si": 0.03, "O": 0.93, "Hf": 0.0, "Sc": 0.03, "Be": 0.01}, "lowest_empty_state_shares": {"Si": 0.0, "O": 0.39, "Hf": 0.61, "Sc": 0.0, "Be": 0.0}, "threshold_shift_V": 0.471, "largest_force_left_eV_per_angstrom": 0.082, "dopants": {"Be": {"effective_coordination_number": 3.4, "oxygen_bond_angstrom": 1.582, "share_of_its_oxygens_on_Si": 0.71, "share_of_its_oxygens_on_Hf": 0.43}, "Sc": {"effective_coordination_number": 4.45, "oxygen_bond_angstrom": 2.054, "share_of_its_oxygens_on_Si": 0.54, "share_of_its_oxygens_on_Hf": 0.54}}, "Si_O_Si_bridges": 40, "oxygens_on_one_Si": 17, "O_O_bonds": 0}, "structure_from_the_learned_potentials": {"cell_angstrom": [10.5, 10.5, 29.0], "elements": "Si Si O O Si O O Si O Si Si Si O O O O Si Si O O O O Si O O O O O Si O Si O O O O O Si O Si O Si O O O O O O O O O Si O Si Si Si Si O Si O O O O O Si Si O O O O O O Si O Hf O Hf O O O O O O O O O Hf O Hf Hf O O O O O O Hf Hf O Hf Hf O O O O O O Hf Hf O Hf Hf Hf O O Hf O Hf O O Hf O Hf O O Hf Hf O Hf O O O O O O Hf O O O O Hf O Hf O O Sc O O O Sc O O O Be O Be O O O Sc Sc Sc Sc O", "tags": "0110000100011010001011010101101001010110101110000001011100011110110101012221211111212112122112121111211222211121222122222222121122211122112211111111111111111111111", "positions_angstrom": [[4.136, 7.156, 6.669], [6.979, 7.18, 13.336], [7.49, 2.969, 11.54], [8.192, 3.64, 8.988], [0.783, 10.255, 6.321], [3.46, 0.611, 9.353], [5.888, 6.121, 8.888], [4.111, 7.681, 12.407], [10.328, 5.417, 8.266], [1.398, 2.364, 6.815], [1.23, 7.497, 6.24], [2.402, 4.697, 15.943], [10.156, 6.812, 12.785], [1.045, 3.868, 6.391], [2.501, 2.818, 10.224], [9.166, 0.664, 9.186], [3.33, 0.616, 7.746], [4.938, 7.411, 9.285], [0.224, 2.644, 14.358], [4.761, 0.127, 7.207], [7.396, 2.058, 17.488], [7.086, 6.96, 16.252], [5.347, 4.935, 7.866], [3.892, 9.056, 13.164], [4.253, 4.158, 8.775], [1.827, 7.791, 16.128], [7.31, 9.97, 7.422], [1.363, 6.358, 10.21], [9.165, 6.659, 11.492], [4.71, 5.647, 6.55], [8.591, 3.594, 10.557], [0.608, 2.029, 8.196], [0.932, 1.259, 5.686], [1.028, 0.649, 10.381], [3.703, 7.352, 8.228], [3.48, 5.048, 11.096], [5.804, 9.42, 7.49], [5.057, 2.888, 10.889], [1.445, 1.968, 15.215], [8.168, 1.87, 7.041], [10.451, 1.538, 9.601], [9.794, 10.191, 6.917], [6.264, 4.311, 15.842], [5.387, 6.975, 13.132], [7.533, 5.867, 14.109], [0.265, 6.257, 5.797], [1.03, 7.616, 7.87], [5.348, 8.243, 6.422], [2.071, 10.156, 7.339], [5.714, 8.797, 8.994], [7.937, 3.423, 7.414], [9.955, 2.716, 10.601], [8.584, 0.428, 7.664], [2.549, 1.214, 10.55], [3.842, 3.719, 10.263], [2.075, 5.714, 11.534], [6.418, 3.913, 7.237], [10.377, 4.962, 6.704], [2.784, 7.264, 5.812], [4.403, 7.591, 10.804], [2.616, 6.9, 12.624], [9.042, 4.995, 11.325], [7.938, 2.158, 14.277], [0.256, 6.779, 9.035], [6.003, 2.71, 12.207], [7.698, 7.236, 11.862], [2.973, 2.084, 7.116], [9.554, 7.302, 10.012], [0.846, 8.879, 5.47], [1.198, 4.679, 12.39], [8.918, 4.305, 6.459], [7.531, 5.38, 15.757], [3.631, 0.325, 23.466], [10.25, 7.323, 22.002], [6.117, 2.073, 21.702], [8.779, 5.575, 19.304], [6.114, 5.572, 21.71], [4.783, 7.317, 19.876], [0.674, 0.803, 16.048], [7.495, 3.773, 19.578], [1.873, 1.743, 18.605], [10.388, 5.581, 17.764], [0.865, 9.071, 21.71], [9.896, 9.027, 17.717], [0.863, 5.574, 21.716], [0.929, 7.547, 17.863], [9.95, 0.301, 19.778], [2.338, 2.074, 23.094], [6.008, 0.363, 17.546], [8.879, 3.822, 23.471], [8.84, 2.078, 21.507], [7.789, 5.103, 17.556], [7.527, 7.242, 19.39], [3.593, 2.08, 21.51], [7.375, 0.313, 19.431], [10.25, 3.823, 21.999], [3.624, 2.18, 19.445], [8.67, 10.495, 15.554], [0.543, 0.362, 17.991], [8.489, 2.016, 19.358], [6.115, 9.072, 21.707], [1.062, 5.357, 15.159], [2.355, 3.932, 19.695], [3.591, 9.071, 21.514], [3.628, 3.822, 23.469], [8.837, 5.572, 21.514], [2.336, 5.572, 23.099], [3.602, 5.571, 19.328], [4.827, 9.094, 17.873], [8.561, 9.042, 19.372], [2.336, 9.071, 23.098], [8.406, 8.566, 15.941], [8.879, 0.325, 23.461], [8.878, 7.323, 23.472], [7.586, 9.071, 23.095], [10.019, 7.34, 19.774], [10.254, 0.323, 21.994], [6.438, 3.822, 23.52], [3.588, 5.572, 21.512], [7.587, 2.074, 23.091], [3.628, 7.322, 23.467], [5.003, 0.323, 21.996], [6.44, 0.325, 23.52], [1.188, 3.821, 23.526], [0.931, 3.712, 18.357], [7.585, 5.571, 23.097], [5.078, 5.583, 17.962], [6.181, 3.812, 17.972], [1.19, 0.324, 23.52], [1.188, 7.325, 23.53], [6.437, 7.323, 23.523], [9.876, 7.204, 15.695], [1.874, 9.461, 18.448], [4.411, 0.326, 19.847], [5.0, 3.822, 21.995], [8.84, 9.069, 21.512], [4.858, 3.819, 19.818], [9.939, 2.235, 17.88], [0.866, 2.075, 21.707], [5.0, 7.321, 21.996], [4.846, 2.114, 17.835], [3.573, 8.949, 19.403], [7.345, 9.128, 17.6], [10.065, 3.909, 19.853], [7.158, 0.396, 14.166], [2.339, 7.176, 19.256], [2.4, 5.22, 17.499], [1.735, 3.208, 16.341], [9.045, 2.034, 15.755], [2.833, 1.51, 14.67], [5.792, 0.298, 15.61], [3.082, 0.912, 11.981], [10.122, 5.638, 16.118], [3.722, 4.672, 15.129], [5.143, 4.218, 14.69], [5.873, 1.146, 12.734], [7.42, 8.6, 14.085], [5.505, 3.687, 13.343], [10.148, 4.393, 13.467], [6.059, 7.398, 18.011], [4.052, 0.471, 13.533], [1.089, 7.276, 14.412], [9.073, 4.63, 15.513]]}, "structure_after_r2SCAN": {"cell_angstrom": [10.5, 10.5, 29.0], "elements": "Si Si O O Si O O Si O Si Si Si O O O O Si Si O O O O Si O O O O O Si O Si O O O O O Si O Si O Si O O O O O O O O O Si O Si Si Si Si O Si O O O O O Si Si O O O O O O Si O Hf O Hf O O O O O O O O O Hf O Hf Hf O O O O O O Hf Hf O Hf Hf O O O O O O Hf Hf O Hf Hf Hf O O Hf O Hf O O Hf O Hf O O Hf Hf O Hf O O O O O O Hf O O O O Hf O Hf O O Sc O O O Sc O O O Be O Be O O O Sc Sc Sc Sc O", "tags": "0110000100011010001011010101101001010110101110000001011100011110110101012221211111212112122112121111211222211121222122222222121122211122112211111111111111111111111", "positions_angstrom": [[4.136, 7.156, 6.669], [6.998, 7.185, 13.168], [7.516, 2.956, 11.466], [8.192, 3.64, 8.988], [0.783, 10.255, 6.321], [3.46, 0.611, 9.353], [5.888, 6.121, 8.888], [4.11, 7.672, 12.388], [10.328, 5.417, 8.266], [1.398, 2.364, 6.815], [1.23, 7.497, 6.24], [2.473, 4.755, 15.662], [10.156, 6.841, 12.665], [1.045, 3.868, 6.391], [2.506, 2.799, 10.264], [9.166, 0.664, 9.186], [3.33, 0.616, 7.746], [4.938, 7.411, 9.285], [0.31, 2.656, 14.09], [4.761, 0.127, 7.207], [7.501, 2.078, 17.192], [7.22, 6.975, 15.994], [5.347, 4.935, 7.866], [3.838, 9.006, 13.191], [4.253, 4.158, 8.775], [1.957, 7.863, 15.866], [7.31, 9.97, 7.422], [1.395, 6.369, 10.165], [9.151, 6.676, 11.403], [4.71, 5.647, 6.55], [8.624, 3.588, 10.522], [0.608, 2.029, 8.196], [0.932, 1.259, 5.686], [1.026, 0.633, 10.388], [3.703, 7.352, 8.228], [3.544, 5.031, 11.067], [5.804, 9.42, 7.49], [5.088, 2.811, 10.76], [1.54, 2.014, 14.947], [8.168, 1.87, 7.041], [10.463, 1.527, 9.594], [9.794, 10.191, 6.917], [6.356, 4.336, 15.589], [5.399, 6.971, 13.089], [7.603, 5.858, 13.87], [0.265, 6.257, 5.797], [1.03, 7.616, 7.87], [5.348, 8.243, 6.422], [2.071, 10.156, 7.339], [5.714, 8.797, 8.994], [7.937, 3.423, 7.414], [9.983, 2.714, 10.595], [8.584, 0.428, 7.664], [2.555, 1.187, 10.559], [3.856, 3.682, 10.241], [2.122, 5.689, 11.446], [6.418, 3.913, 7.237], [10.377, 4.962, 6.704], [2.784, 7.264, 5.812], [4.395, 7.609, 10.794], [2.628, 6.867, 12.555], [9.064, 5.006, 11.257], [8.026, 2.172, 14.019], [0.256, 6.779, 9.035], [6.03, 2.626, 12.064], [7.656, 7.228, 11.677], [2.973, 2.084, 7.116], [9.554, 7.341, 9.954], [0.846, 8.879, 5.47], [1.229, 4.646, 12.244], [8.918, 4.305, 6.459], [7.64, 5.387, 15.508], [3.752, 0.374, 23.133], [10.371, 7.372, 21.669], [6.238, 2.122, 21.369], [8.894, 5.609, 18.988], [6.235, 5.621, 21.376], [4.903, 7.379, 19.542], [0.771, 0.831, 15.754], [7.602, 3.807, 19.29], [1.983, 1.778, 18.296], [10.491, 5.612, 17.488], [0.986, 9.12, 21.377], [9.977, 9.088, 17.419], [0.984, 5.623, 21.382], [1.02, 7.598, 17.568], [10.059, 0.356, 19.469], [2.458, 2.123, 22.761], [6.096, 0.405, 17.235], [9.0, 3.871, 23.138], [8.961, 2.127, 21.174], [7.908, 5.099, 17.267], [7.651, 7.281, 19.043], [3.714, 2.129, 21.177], [7.484, 0.355, 19.139], [10.371, 3.872, 21.666], [3.736, 2.218, 19.114], [8.761, 10.525, 15.299], [0.654, 0.402, 17.694], [8.603, 2.06, 19.044], [6.236, 9.121, 21.374], [1.141, 5.423, 14.914], [2.477, 3.968, 19.391], [3.712, 9.12, 21.18], [3.749, 3.872, 23.136], [8.958, 5.621, 21.181], [2.457, 5.621, 22.766], [3.708, 5.617, 19.001], [4.9, 9.147, 17.531], [8.657, 9.092, 19.062], [2.457, 9.12, 22.764], [8.514, 8.592, 15.69], [9.0, 0.374, 23.128], [8.998, 7.372, 23.139], [7.706, 9.12, 22.762], [10.138, 7.395, 19.464], [10.374, 0.372, 21.661], [6.559, 3.871, 23.187], [3.709, 5.621, 21.179], [7.708, 2.123, 22.758], [3.748, 7.371, 23.134], [5.124, 0.372, 21.663], [6.561, 0.374, 23.187], [1.309, 3.87, 23.193], [1.046, 3.745, 18.063], [7.706, 5.62, 22.764], [5.193, 5.623, 17.658], [6.281, 3.838, 17.686], [1.311, 0.373, 23.187], [1.308, 7.374, 23.197], [6.558, 7.372, 23.19], [9.99, 7.245, 15.498], [1.962, 9.5, 18.16], [4.546, 0.372, 19.513], [5.12, 3.872, 21.662], [8.96, 9.118, 21.179], [4.975, 3.854, 19.492], [10.043, 2.277, 17.568], [0.986, 2.124, 21.374], [5.121, 7.37, 21.663], [4.944, 2.162, 17.502], [3.674, 8.998, 19.074], [7.418, 9.182, 17.305], [10.172, 3.936, 19.542], [7.288, 0.395, 13.888], [2.463, 7.224, 18.934], [2.496, 5.266, 17.216], [1.794, 3.273, 16.056], [9.153, 2.047, 15.484], [2.983, 1.59, 14.532], [5.852, 0.313, 15.301], [3.105, 0.826, 11.967], [10.241, 5.678, 15.852], [3.801, 4.756, 14.867], [5.202, 4.233, 14.49], [5.936, 1.045, 12.518], [7.486, 8.61, 13.867], [5.497, 3.565, 13.204], [10.157, 4.413, 13.262], [6.134, 7.456, 17.694], [4.169, 0.43, 13.491], [1.184, 7.346, 14.175], [9.185, 4.665, 15.249]]}, "run_times": ["melt and quench of 2 cells with the learned potential PET-MAD, 64 runs (163 atoms): 2,626 to 5,977 s each on 4 vCPUs (AMD EPYC, Intel Xeon).", "r²SCAN relaxation, 128 runs (163 atoms): 97 to 1,027 s each on 16 vCPUs (AMD EPYC, Intel Xeon).", "HSE06 single point, 4 runs (163 atoms): 608 to 987 s each on 16 vCPUs (AMD EPYC, Intel Xeon)."]}